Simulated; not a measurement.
{"formula": "Au", "space_group": "Im-3m", "property": "phonon-limited electrical resistivity", "method": {"name": "An attempt at harmonic phonons and their coupling to the electrons by linear response in r²SCAN, without spin–orbit coupling", "program": "dft", "known_error": "In our tests, several metals that have been made had an imaginary phonon in PBEsol, and of the 48 that didn't, three had one in r²SCAN."}, "caution": "The crystal's structure or ground state is in some doubt; see the notes after the results.", "structure": {"cell": {"a": 3.278}, "sites": [["Au", "2a", 0, 0, 0]], "relaxed_in": "r²SCAN", "starting_structure": "a calculated one from the Materials Cloud three-dimensional crystals database, as copied in the data set Massive Atomic Diversity"}, "values": {"resistivity_300K_microohm_cm": null}, "ground_state": {"method": "r²SCAN", "program": "dft", "energy_above_hull_meV_per_atom": 20, "magnetic_order": "none"}, "notes_on_the_results": {"notes": ["No value is given. In r²SCAN it has an imaginary harmonic phonon, of 1.3i meV at q = (0.2, 0.2, 0) in the reciprocal axes of the cell that is given, which is small enough to be an error of the meshes or the functional. In that phonon, Au has 100% of the atoms' mean square displacement. Of the mean square motion between Au and its nearest neighbours (Au), nearly all is across the bonds. There were 2 runs, in which the phonons' mesh, the k-points and the Fermi surface's mesh stood for supercells of the following widths. At 14, 43 and 119 Å, a calculated phonon was imaginary, at 1.8i meV. At 14, 57 and 119 Å, a calculated phonon was imaginary, at 1.3i meV. Spin–orbit coupling is left out, which may matter with Au.", "The remaining notes are on the crystal's structure and ground state.", "Another structure of this formula, one from the Materials Project in space group Fm-3m, lies 20 meV per atom below the crystal."]}, "run_times": {"this_property": ["r²SCAN single point (1 atom, 8×8×8 k-mesh): 4 s on 4 vCPUs (AMD EPYC).", "r²SCAN relaxation, 2 runs (1 atom): 7 s (18×18×18 k-mesh, 5 steps) and 8 s (23×23×23 k-mesh, 6 steps) on 4 vCPUs (AMD EPYC).", "r²SCAN DFPT electron–phonon coupling with its ground state, Boltzmann resistivity and Eliashberg equations, stopped early after an imaginary phonon, 2 runs (1 atom, 5×5×5 q-mesh): 3.9 min (15×15×15 k-mesh) and 10 min (20×20×20 k-mesh) on 16 vCPUs (AMD EPYC).", "Together these used 3.9 vCPU-hours."]}}